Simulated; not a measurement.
{"formula": "Cd4TeSeS2", "space_group": "I-42m", "property": "point defect", "of": {"defect": "S on Se's site"}, "method": {"name": "r²SCAN+rVV10 supercell at one k-point, searched from several starting structures in PBEsol, corrected for its size, and set against HSE06's band edges", "program": "VASP 6.6.1, with our DFT code for the band edges and the permittivity, and pydefect 0.10.1 for the correction", "known_error": "This sort of defect wasn't checked systematically, but donors' levels deeper than 0.1 eV were 0.4 eV from measured ones on average, and anion vacancies' 0.6 eV; formation energies were 0.5 eV off for Schottky and Frenkel pairs, nearly all in halides, and a like calculation of neutral oxygen vacancies was 0.8 eV off."}, "notes": ["Charges from +2 to −2 were calculated, in a supercell of 48 atoms whose images lie 11.4 Å apart. There, at one mean-value k-point, away from Γ, VASP relaxed 15 defect structures with PBEsol, and then, with r²SCAN+rVV10, the best at each charge that the defect held. A relaxation stops, often at its first step in the second functional, once it is predicted to gain under 4 meV more in the first or 8 meV in the second, and that gain is counted. One that runs out of steps may have up to 50 meV left. The size correction (after Kumagai and Oba) uses a static permittivity of 9.8.", "An electron that might trap itself beside it wasn't sought. Only the nearest neighbours are listed, so longer bonds may be left out.", "The remaining notes are on the crystal's structure and ground state.", "Without spin–orbit coupling, a narrow gap in r²SCAN+rVV10 of a compound of Sb, Te, Hg or Tl can be too wide as well as too narrow.", "With spin–orbit coupling a gap in r²SCAN+rVV10 is usually too narrow, so it needn't be nearer the real one than the gap without."], "caution": "Some of these results are doubtful; see the notes after them.", "structure": {"cell": {"a": 6.09, "c": 12.104}, "sites": [["Cd", "8i", 0.2392, 0.2392, 0.3644], ["Te", "2a", 0, 0, 0], ["Se", "2b", 0, 0, 0.5], ["S", "4d", 0, 0.5, 0.25]], "relaxed_in": "r²SCAN+rVV10", "starting_structure": "a calculated one from the Alexandria database"}, "values": {"stable_charges": null, "transition_levels": null, "formation_energy_with_fermi_level_at_valence_band_top_eV": null, "formation_energy_with_fermi_level_in_mid_gap_eV": null}, "ground_state": {"method": "r²SCAN+rVV10", "program": "our DFT code", "energy_above_hull_meV_per_atom": 24, "magnetic_order": "none"}, "notes_on_the_results": {"notes": ["The band edges are HSE06's, by our DFT code, 1.6 eV apart. Aligned by the mean electrostatic potential, HSE06's valence-band top lies 0.28 eV below r²SCAN+rVV10's, and its conduction-band bottom 0.24 eV above r²SCAN+rVV10's, whose gap is 1.07 eV with the supercell's settings. These values leave out spin–orbit coupling, which narrows the ground state's gap by 0.14 eV. Unless it is said below, a deep level stays put while those edges move, so its depth changes by that edge's shift.", "The defect's levels aren't settled, since at a charge of +2 the whole cell rearranged. Started from the same rearrangement, the perfect supercell gains nothing that matters in PBEsol, so the rearrangement is the defect's own, and reaches too far for this cell.", "The study goes on without counting those runs of the defect, so none of the numbers below is settled. That leaves no calculated state at a charge of +2, though one there may be stable. It may lie far lower, so any formation energy below may be far too high, and any charge beyond those that were calculated is a guess. The states that are counted give no level in the gap.", "At a charge of 0, it has 4 Cd at 2.55 Å, where Se had 4 Cd at 2.63 Å.", "Formation energy, not settled: −0.03 eV with the Fermi level in mid-gap (−0.03 eV at the valence-band top and −0.03 eV at the conduction-band bottom), under the conditions of growth that favour the defect most, with chemical potentials, counted from the elements at 0 K, of −1.57 eV for S and −1.45 eV for Se, in equilibrium with solid CdS from the Materials Project and solid CdSe from the Materials Project. Where the energy is below zero, the defect would form until it had moved the Fermi level. These energies put the crystal 24 meV per atom above its competing phases of other formulas, which is within the functional's error, so it is taken as level with them, which narrows the chemical potentials' range or fixes them.", "At a charge of +2 at least one starting structure didn't settle, or rearranged the whole cell, and is left out.", "These further numbers aren't settled. A state at a charge of +2 isn't counted, since the whole cell rearranged. If it is counted, then by r²SCAN+rVV10's own states, at +2 and 0, the uncounted state at a charge of +2 misses being stable by 1.21 eV."]}, "run_times": {"this_property": ["Our DFT code, r²SCAN single point, 2 runs (8 atoms): 6 s (75 k-points) and 24 s (200 k-points) on 4 vCPUs.", "Our DFT code, r²SCAN single point with band energies, 3 runs (8 atoms, 75 k-points): from 10 s (bands at 4 k-points) to 15 s (bands at 3 k-points) on 4 vCPUs (Intel Xeon), summing to 36 s.", "Our DFT code, HSE06 single point (8 atoms, 75 k-points): 44 s on 16 vCPUs (AMD EPYC).", "Our DFT code, r²SCAN DFPT Γ-point phonons, permittivity and Born charges with their ground state (8 atoms, 5×5×5 k-mesh, 8×8×8 k-mesh for the density and further k-points of its own for the field's response): 2.3 min on 16 vCPUs (AMD EPYC).", "pydefect, finite-size charge corrections, 13 runs: 2 to 3 s each on 4 vCPUs (AMD EPYC), summing to 34 s.", "Its runs, timed or not, include those on the perfect crystal, and any on an element, but not those behind its hull of competing phases."]}}